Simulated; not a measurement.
{"pair": "B–Mo", "atomic_numbers": [5, 42], "series": ["Short-range repulsion between B and another atom", "Short-range repulsion between Mo and another atom"], "about": "The energy of two neutral atoms as they're pushed together, over that of the separate atoms in the same method. It sets how an ion scatters and slows in plasma etching, sputtering and implantation. Each value is that of the lowest electronic state found with the nuclei at rest. A real collision can be too fast to stay in that state, and can eject electrons, and in a solid the neighbours change the last few eV.", "method": "All-electron calculations in PySCF, spin-unrestricted, with scalar relativity (spin-free X2C), Gaussian nuclei, density fitting and no spin–orbit coupling. The basis is Dyall's uncontracted all-electron triple-zeta one, to which we added even-tempered diffuse functions, and d and f functions in its gaps. It has no counterpoise correction. Of the functionals, r²SCAN is the main one, and only ωB97M-V has a term for dispersion.", "search": "At each distance r²SCAN searched the spins and the numbers of filled σ, π, δ and φ orbitals, in the like double-zeta basis, with real orbitals and the symmetry C2v. It moved one electron at a time, tried the neighbouring distances' configurations and orbitals, and tried opposite spins on the two atoms. The other methods ranked up to twelve of its configurations within 2 eV of its lowest, in that basis. Its own lowest few and each of theirs were then run in the triple-zeta basis, where each method gives its lowest. They all start from r²SCAN's orbitals, so they can miss a state that it puts higher or lacks, as where Hartree–Fock would part the two spins further, or slide into another of the same symmetry. No solution's stability was tested, so one may be a saddle point, and too high. For each free atom, up to eight within 2 eV were run in every method. A d-block atom was also run from every high-spin filling of its s and d orbitals, and of their hybrids. Under about 100 eV, Hartree–Fock then made a like search of its own for the pair, and gives the lower of its two results. MP2 and CCSD(T) weren't run on that search's states.", "correlated_methods": "CCSD(T) is unrestricted MP2 in the triple-zeta basis, plus the difference between CCSD(T) and MP2 in the double-zeta one, without its highest empty orbitals. For the pair it's the lowest over the configurations that are lowest in r²SCAN, ωB97M-V or MP2. A run with an amplitude over 0.6 has broken down, and isn't counted, for the pair or for an atom. CCSD(T) also needs the same Hartree–Fock determinant in both bases. So under 100 eV it isn't given where a jump in the difference between their MP2 correlation energies suggests otherwise, as at about 0.2% of points. MP2 and CCSD(T) correlate the outer 29 of the 47 electrons, and are given only at distances where a gap still lies between those and the rest. In MP2 tests of four heavy pairs that freeze shallow shells, that raised the repulsion by up to 4% at 20 to 110 eV, and by up to 16% at a few eV.", "formulas": "ZBL, Kr–C and Molière aren't calculations of this pair. They're the general screened Coulomb formulas that simulators of sputtering and implantation use, with the last two on Firsov's screening length, as in SDTrimSP's manual (Mutzke et al., report IPP 2019-02).", "numerical_checks": "A sample of 89 pairs was searched again, about twice as widely. Atoms with open d shells are the hardest to search, and there is one such atom in 39 of those pairs, and two in 14. Of the sample's 1845 distances, the second search was over 0.05 eV lower at 5 (at worst by 0.08 eV, for Mg–La at 2.2 Å, or 4% of its energy of 2.11 eV), and the first at 4 (at worst by 0.12 eV, for Br–Zr at 2 Å, or 7.1% of its energy of -1.67 eV). At 24 test geometries of 12 pairs, a much finer grid, exact integrals on the same density, and dropping fewer nearly dependent functions each moved r²SCAN's repulsion by at most 0.004 eV, and at most 0.7%.", "lab_check": "This sort of pair hasn't been checked against measurements, which we have only for pairs of noble gases. Pairs of noble gases missed our check against 26 curves of 14 pairs, which were fitted to the scattering of fast beams between 1954 and 1974, and mostly come from one review (Leonas, Sov. Phys. Usp. 15, 266 (1973)). At the middles of those curves, from 0.4 to 78 eV, r²SCAN's closest approach is off by a mean 5.4% (the mark was 5%, the signed mean is +3.7% and the worst 13%), CCSD(T)'s by 5.4% and the ZBL formula's by 9.7%. In its changes between pairs, of a mean 0.61 Å, r²SCAN is off by 21% (the mark was a third), with the right sign in 219 of the 222 over 0.1 Å.", "free_atoms_in_r²SCAN": {"B": {"spin": 1, "highest_filled_level_eV": -4.58}, "Mo": {"spin": 6, "highest_filled_level_eV": -4.82}}, "energies_eV": [{"distance_Å": 0.125, "r²SCAN": 9730.7, "LDA": 9723.6, "PBE0": 9729.1, "ωB97M-V": 9730.4, "Hartree–Fock": 9735.9, "MP2": 9730.6, "CCSD(T)": 9731.9, "ZBL": 9958.1, "Kr–C": 9883.8, "Molière": 9463.6}, {"distance_Å": 0.15, "r²SCAN": 7029.3, "LDA": 7022.7, "PBE0": 7027.9, "ωB97M-V": 7028.9, "Hartree–Fock": 7034.2, "MP2": 7028.6, "CCSD(T)": 7029.9, "ZBL": 7229.5, "Kr–C": 7169.7, "Molière": 6876.4}, {"distance_Å": 0.2, "r²SCAN": 4114.2, "LDA": 4107.4, "PBE0": 4113.2, "ωB97M-V": 4114.1, "Hartree–Fock": 4120.4, "MP2": 4113.9, "CCSD(T)": 4115.3, "ZBL": 4186.6, "Kr–C": 4169.8, "Molière": 4026.1}, {"distance_Å": 0.25, "r²SCAN": 2669.4, "LDA": 2662.0, "PBE0": 2669.0, "ωB97M-V": 2669.9, "Hartree–Fock": 2678.7, "MP2": 2670.7, "CCSD(T)": 2672.3, "ZBL": 2631.3, "Kr–C": 2644.3, "Molière": 2590.7}, {"distance_Å": 0.3, "r²SCAN": 1794.4, "LDA": 1787.9, "PBE0": 1793.9, "ωB97M-V": 1794.5, "Hartree–Fock": 1802.4, "MP2": 1795.2, "CCSD(T)": 1796.3, "ZBL": 1746.9, "Kr–C": 1773.4, "Molière": 1777.7}, {"distance_Å": 0.35, "r²SCAN": 1230.0, "LDA": 1224.6, "PBE0": 1229.6, "ωB97M-V": 1229.8, "Hartree–Fock": 1236.4, "MP2": 1229.9, "CCSD(T)": 1230.9, "ZBL": 1207.6, "Kr–C": 1237.1, "Molière": 1277.0}, {"distance_Å": 0.4, "r²SCAN": 864.9, "LDA": 860.1, "PBE0": 864.6, "ωB97M-V": 864.7, "Hartree–Fock": 870.5, "MP2": 864.3, "CCSD(T)": 865.3, "ZBL": 861.5, "Kr–C": 888.8, "Molière": 948.4}, {"distance_Å": 0.45, "r²SCAN": 624.6, "LDA": 620.1, "PBE0": 624.3, "ωB97M-V": 624.3, "Hartree–Fock": 629.8, "MP2": 623.9, "CCSD(T)": 624.9, "ZBL": 630.4, "Kr–C": 653.7, "Molière": 722.1}, {"distance_Å": 0.5, "r²SCAN": 462.4, "LDA": 458.2, "PBE0": 462.1, "ωB97M-V": 462.2, "Hartree–Fock": 467.4, "MP2": 461.8, "CCSD(T)": 462.7, "ZBL": 471.1, "Kr–C": 490.1, "Molière": 560.1}, {"distance_Å": 0.6, "r²SCAN": 268.0, "LDA": 264.1, "PBE0": 267.8, "ωB97M-V": 267.8, "Hartree–Fock": 272.6, "MP2": 267.6, "CCSD(T)": 268.4, "ZBL": 276.7, "Kr–C": 288.6, "Molière": 350.7}, {"distance_Å": 0.7, "r²SCAN": 160.1, "LDA": 156.5, "PBE0": 159.8, "ωB97M-V": 159.7, "Hartree–Fock": 164.1, "MP2": 159.8, "CCSD(T)": 160.5, "ZBL": 171.0, "Kr–C": 178.4, "Molière": 227.7}, {"distance_Å": 0.8, "r²SCAN": 95.44, "LDA": 92.1, "PBE0": 95.04, "ωB97M-V": 94.88, "Hartree–Fock": 98.91, "MP2": 95.12, "CCSD(T)": 95.76, "ZBL": 109.9, "Kr–C": 114.6, "Molière": 151.4}, {"distance_Å": 0.9, "r²SCAN": 56.8, "LDA": 53.88, "PBE0": 56.5, "ωB97M-V": 56.3, "Hartree–Fock": 60.02, "MP2": 56.64, "CCSD(T)": 57.18, "ZBL": 72.69, "Kr–C": 75.77, "Molière": 102.5}, {"distance_Å": 1.0, "r²SCAN": 32.99, "LDA": 30.65, "PBE0": 32.77, "ωB97M-V": 32.64, "Hartree–Fock": 36.38, "MP2": 32.88, "CCSD(T)": 33.41, "ZBL": 49.24, "Kr–C": 51.31, "Molière": 70.3}, {"distance_Å": 1.1, "r²SCAN": 18.9, "LDA": 16.85, "PBE0": 18.72, "ωB97M-V": 18.56, "Hartree–Fock": 22.15, "MP2": 18.73, "CCSD(T)": 19.25, "ZBL": 34.01, "Kr–C": 35.39, "Molière": 48.72}, {"distance_Å": 1.2, "r²SCAN": 10.47, "LDA": 8.514, "PBE0": 10.36, "ωB97M-V": 9.879, "Hartree–Fock": 13.73, "MP2": 10.16, "CCSD(T)": 10.64, "ZBL": 23.89, "Kr–C": 24.78, "Molière": 34.04}, {"distance_Å": 1.3, "r²SCAN": 5.153, "LDA": 3.049, "PBE0": 4.858, "ωB97M-V": 4.349, "Hartree–Fock": 8.645, "MP2": 4.501, "CCSD(T)": 5.021, "ZBL": 17.04, "Kr–C": 17.55, "Molière": 23.96}, {"distance_Å": 1.4, "r²SCAN": 1.817, "LDA": -0.204, "PBE0": 1.574, "ωB97M-V": 1.081, "Hartree–Fock": 5.48, "MP2": 1.076, "CCSD(T)": 1.641, "ZBL": 12.31, "Kr–C": 12.55, "Molière": 16.96}, {"distance_Å": 1.5, "r²SCAN": -0.13, "LDA": -2.062, "PBE0": -0.299, "ωB97M-V": -0.756, "Hartree–Fock": 3.533, "MP2": -0.911, "CCSD(T)": -0.318, "ZBL": 9.007, "Kr–C": 9.046, "Molière": 12.07}, {"distance_Å": 1.6, "r²SCAN": -1.287, "LDA": -3.016, "PBE0": -1.3, "ωB97M-V": -1.666, "Hartree–Fock": 2.302, "MP2": -1.692, "CCSD(T)": -1.336, "ZBL": 6.665, "Kr–C": 6.562, "Molière": 8.628}], "closest_approach": {"about": "The turning point of a head-on collision with that energy in the centre-of-mass frame, by interpolating each method's energies.", "values": [{"energy_eV": 1, "distance_Å": {"r²SCAN": 1.436, "LDA": 1.356, "PBE0": 1.425, "ωB97M-V": 1.403, "MP2": 1.403, "CCSD(T)": 1.427, "ZBL": 2.32, "Kr–C": 2.215, "Molière": 2.266}, "formulas'_errors_in_%_of_r²SCAN's_distance": {"ZBL": 61.6, "Kr–C": 54.2, "Molière": 57.8}, "of_the_methods_but_Hartree–Fock": {"spread_in_%_of_r²SCAN's_distance": 5.5, "against_ZBL": "all stop the atoms closer together"}}, {"energy_eV": 3, "distance_Å": {"r²SCAN": 1.358, "LDA": 1.301, "PBE0": 1.35, "ωB97M-V": 1.335, "Hartree–Fock": 1.538, "MP2": 1.338, "CCSD(T)": 1.353, "ZBL": 1.884, "Kr–C": 1.851, "Molière": 1.922}, "formulas'_errors_in_%_of_r²SCAN's_distance": {"ZBL": 38.7, "Kr–C": 36.2, "Molière": 41.5}, "of_the_methods_but_Hartree–Fock": {"spread_in_%_of_r²SCAN's_distance": 4.2, "against_ZBL": "all stop the atoms closer together"}}, {"energy_eV": 10, "distance_Å": {"r²SCAN": 1.207, "LDA": 1.179, "PBE0": 1.205, "ωB97M-V": 1.198, "Hartree–Fock": 1.268, "MP2": 1.202, "CCSD(T)": 1.209, "ZBL": 1.466, "Kr–C": 1.469, "Molière": 1.556}, "formulas'_errors_in_%_of_r²SCAN's_distance": {"ZBL": 21.4, "Kr–C": 21.7, "Molière": 28.9}, "of_the_methods_but_Hartree–Fock": {"spread_in_%_of_r²SCAN's_distance": 2.5, "against_ZBL": "all stop the atoms closer together"}}, {"energy_eV": 30, "distance_Å": {"r²SCAN": 1.017, "LDA": 1.004, "PBE0": 1.016, "ωB97M-V": 1.015, "Hartree–Fock": 1.039, "MP2": 1.017, "CCSD(T)": 1.02, "ZBL": 1.135, "Kr–C": 1.146, "Molière": 1.236}, "formulas'_errors_in_%_of_r²SCAN's_distance": {"ZBL": 11.6, "Kr–C": 12.6, "Molière": 21.5}, "of_the_methods_but_Hartree–Fock": {"spread_in_%_of_r²SCAN's_distance": 1.6, "against_ZBL": "all stop the atoms closer together"}}, {"energy_eV": 100, "distance_Å": {"r²SCAN": 0.791, "LDA": 0.784, "PBE0": 0.79, "ωB97M-V": 0.79, "Hartree–Fock": 0.798, "MP2": 0.79, "CCSD(T)": 0.792, "ZBL": 0.822, "Kr–C": 0.832, "Molière": 0.906}, "formulas'_errors_in_%_of_r²SCAN's_distance": {"ZBL": 4.0, "Kr–C": 5.2, "Molière": 14.6}, "of_the_methods_but_Hartree–Fock": {"spread_in_%_of_r²SCAN's_distance": 0.9, "against_ZBL": "all stop the atoms closer together"}}, {"energy_eV": 300, "distance_Å": {"r²SCAN": 0.579, "LDA": 0.576, "PBE0": 0.578, "ωB97M-V": 0.579, "Hartree–Fock": 0.582, "MP2": 0.578, "CCSD(T)": 0.579, "ZBL": 0.584, "Kr–C": 0.592, "Molière": 0.635}, "formulas'_errors_in_%_of_r²SCAN's_distance": {"ZBL": 0.9, "Kr–C": 2.4, "Molière": 9.8}, "of_the_methods_but_Hartree–Fock": {"spread_in_%_of_r²SCAN's_distance": 0.5, "against_ZBL": "all stop the atoms closer together"}}, {"energy_eV": 1000, "distance_Å": {"r²SCAN": 0.3789, "LDA": 0.3782, "PBE0": 0.3789, "ωB97M-V": 0.3789, "Hartree–Fock": 0.3798, "MP2": 0.3789, "CCSD(T)": 0.379, "ZBL": 0.3774, "Kr–C": 0.3817, "Molière": 0.3907}, "formulas'_errors_in_%_of_r²SCAN's_distance": {"ZBL": -0.4, "Kr–C": 0.7, "Molière": 3.1}, "of_the_methods_but_Hartree–Fock": {"spread_in_%_of_r²SCAN's_distance": 0.2, "against_ZBL": "all stop the atoms farther apart"}}, {"energy_eV": 3000, "distance_Å": {"r²SCAN": 0.2359, "LDA": 0.2356, "PBE0": 0.2359, "ωB97M-V": 0.2359, "Hartree–Fock": 0.2362, "MP2": 0.2359, "CCSD(T)": 0.236, "ZBL": 0.2352, "Kr–C": 0.2354, "Molière": 0.2324}, "formulas'_errors_in_%_of_r²SCAN's_distance": {"ZBL": -0.3, "Kr–C": -0.2, "Molière": -1.5}, "of_the_methods_but_Hartree–Fock": {"spread_in_%_of_r²SCAN's_distance": 0.2, "against_ZBL": "all stop the atoms farther apart"}}]}, "momentum_transfer_cross_section": {"about": "The classical scattering integral of 1 − cos θ over the impact area, at that energy in the centre-of-mass frame, by our own quadrature. A calculated curve counts only where it's positive, so the pair's attraction is left out. The nuclear stopping is the energy that the moving atom loses to one at rest, integrated over the impact area, and so is that area times half its loss in a head-on collision. It's for the elements' mean masses, and leaves out electronic stopping.", "values": [{"energy_eV": 100, "area_Å²": {"r²SCAN": 2.34, "LDA": 2.3, "PBE0": 2.34, "ωB97M-V": 2.34, "MP2": 2.35, "CCSD(T)": 2.35, "ZBL": 2.62, "Kr–C": 2.68, "Molière": 3.17}, "formulas'_errors_in_%_of_r²SCAN's_area": {"ZBL": 11.6, "Kr–C": 14.4, "Molière": 35.4}, "nuclear_stopping": {"B on Mo": {"energy_in_the_laboratory_eV": 111, "eV_Å²": {"r²SCAN": 47.5, "ZBL": 53.0}}, "Mo on B": {"energy_in_the_laboratory_eV": 988, "eV_Å²": {"r²SCAN": 421.0, "ZBL": 470.0}}}}, {"energy_eV": 300, "area_Å²": {"r²SCAN": 1.34, "LDA": 1.33, "PBE0": 1.34, "ωB97M-V": 1.34, "MP2": 1.34, "CCSD(T)": 1.34, "ZBL": 1.38, "Kr–C": 1.41, "Molière": 1.66}, "formulas'_errors_in_%_of_r²SCAN's_area": {"ZBL": 2.7, "Kr–C": 5.5, "Molière": 24.1}, "nuclear_stopping": {"B on Mo": {"energy_in_the_laboratory_eV": 334, "eV_Å²": {"r²SCAN": 81.4, "ZBL": 83.6}}, "Mo on B": {"energy_in_the_laboratory_eV": 2963, "eV_Å²": {"r²SCAN": 723.0, "ZBL": 742.0}}}}, {"energy_eV": 1000, "area_Å²": {"r²SCAN": 0.609, "LDA": 0.606, "PBE0": 0.609, "ωB97M-V": 0.609, "MP2": 0.609, "CCSD(T)": 0.609, "ZBL": 0.608, "Kr–C": 0.625, "Molière": 0.687}, "formulas'_errors_in_%_of_r²SCAN's_area": {"ZBL": 0.0, "Kr–C": 2.7, "Molière": 12.9}, "nuclear_stopping": {"B on Mo": {"energy_in_the_laboratory_eV": 1113, "eV_Å²": {"r²SCAN": 123.0, "ZBL": 123.0}}, "Mo on B": {"energy_in_the_laboratory_eV": 9876, "eV_Å²": {"r²SCAN": 1090.0, "ZBL": 1090.0}}}}, {"energy_eV": 3000, "area_Å²": {"r²SCAN": 0.26, "LDA": 0.259, "PBE0": 0.26, "ωB97M-V": 0.26, "MP2": 0.26, "CCSD(T)": 0.26, "ZBL": 0.255, "Kr–C": 0.258, "Molière": 0.262}, "formulas'_errors_in_%_of_r²SCAN's_area": {"ZBL": -1.9, "Kr–C": -0.5, "Molière": 0.7}, "nuclear_stopping": {"B on Mo": {"energy_in_the_laboratory_eV": 3338, "eV_Å²": {"r²SCAN": 158.0, "ZBL": 155.0}}, "Mo on B": {"energy_in_the_laboratory_eV": 29628, "eV_Å²": {"r²SCAN": 1400.0, "ZBL": 1370.0}}}}]}, "electronic_states": {"about": "In r²SCAN. The screening is the energy as a share of the bare nuclei's repulsion. The spin is the excess of electrons with one spin over those with the other, or 2S. Where S² is well over S(S + 1), the determinant mixes several spin states, and its spin needn't be the true ground state's. Other methods' spins are given where their lowest configuration's differs. A dipole is positive if the second atom's end is. The next configuration's energy is over the lowest's, and is given only where one that was run lies within 1 eV. It has to differ in its numbers of σ, π, δ or φ electrons, or of doubly filled orbitals.", "values": [{"distance_Å": 0.125, "screening": 0.402, "electrons": "19 σ, 20 π, 8 δ", "spin": 1, "S²": 0.75, "highest_filled_level_eV": -4.67, "dipole_D": 1.11, "starts_tried": 6}, {"distance_Å": 0.15, "screening": 0.349, "electrons": "19 σ, 20 π, 8 δ", "spin": 1, "S²": 0.75, "highest_filled_level_eV": -4.78, "dipole_D": 1.03, "starts_tried": 7}, {"distance_Å": 0.2, "screening": 0.272, "electrons": "19 σ, 20 π, 8 δ", "spin": 1, "S²": 0.75, "highest_filled_level_eV": -4.91, "dipole_D": 1.03, "starts_tried": 7}, {"distance_Å": 0.25, "screening": 0.221, "electrons": "19 σ, 20 π, 8 δ", "spin": 1, "S²": 0.75, "highest_filled_level_eV": -4.46, "dipole_D": 1.08, "starts_tried": 10}, {"distance_Å": 0.3, "screening": 0.178, "electrons": "20 σ, 20 π, 7 δ", "spin": 1, "S²": 0.76, "highest_filled_level_eV": -4.45, "dipole_D": 1.26, "next_configuration_eV": 0.31, "starts_tried": 14}, {"distance_Å": 0.35, "screening": 0.142, "electrons": "20 σ, 20 π, 7 δ", "spin": 1, "S²": 0.75, "highest_filled_level_eV": -4.32, "dipole_D": 1.26, "starts_tried": 18}, {"distance_Å": 0.4, "screening": 0.114, "electrons": "20 σ, 20 π, 7 δ", "spin": 1, "S²": 0.75, "highest_filled_level_eV": -3.8, "dipole_D": 1.5, "starts_tried": 15}, {"distance_Å": 0.45, "screening": 0.0929, "electrons": "20 σ, 20 π, 7 δ", "spin": 1, "S²": 0.75, "highest_filled_level_eV": -3.41, "dipole_D": 1.8, "starts_tried": 14}, {"distance_Å": 0.5, "screening": 0.0765, "electrons": "20 σ, 20 π, 7 δ", "spin": 1, "S²": 0.75, "highest_filled_level_eV": -3.12, "dipole_D": 2.11, "starts_tried": 14}, {"distance_Å": 0.6, "screening": 0.0532, "electrons": "20 σ, 20 π, 7 δ", "spin": 1, "S²": 0.75, "highest_filled_level_eV": -2.76, "dipole_D": 2.69, "spin_in_other_methods": {"Hartree–Fock": 3}, "next_configuration_eV": 0.95, "starts_tried": 14}, {"distance_Å": 0.7, "screening": 0.0371, "electrons": "20 σ, 20 π, 7 δ", "spin": 1, "S²": 0.75, "highest_filled_level_eV": -2.6, "dipole_D": 3.1, "spin_in_other_methods": {"Hartree–Fock": 3}, "next_configuration_eV": 0.64, "starts_tried": 14}, {"distance_Å": 0.8, "screening": 0.0252, "electrons": "20 σ, 20 π, 7 δ", "spin": 1, "S²": 0.75, "highest_filled_level_eV": -2.56, "dipole_D": 3.34, "spin_in_other_methods": {"Hartree–Fock": 3}, "next_configuration_eV": 0.38, "starts_tried": 16}, {"distance_Å": 0.9, "screening": 0.0169, "electrons": "21 σ, 20 π, 6 δ", "spin": 3, "S²": 3.79, "highest_filled_level_eV": -3.21, "dipole_D": -0.6, "spin_in_other_methods": {"LDA": 1, "ωB97M-V": 1, "MP2": 1, "CCSD(T)": 1}, "next_configuration_eV": 0.14, "starts_tried": 19}, {"distance_Å": 1.0, "screening": 0.0109, "electrons": "21 σ, 20 π, 6 δ", "spin": 3, "S²": 3.78, "highest_filled_level_eV": -4.22, "dipole_D": 2.53, "starts_tried": 16}, {"distance_Å": 1.1, "screening": 0.00687, "electrons": "21 σ, 20 π, 6 δ", "spin": 3, "S²": 3.79, "highest_filled_level_eV": -4.45, "dipole_D": 3.69, "starts_tried": 16}, {"distance_Å": 1.2, "screening": 0.00416, "electrons": "21 σ, 20 π, 6 δ", "spin": 3, "S²": 3.8, "highest_filled_level_eV": -4.42, "dipole_D": 4.17, "spin_in_other_methods": {"LDA": 1, "ωB97M-V": 1, "MP2": 1, "CCSD(T)": 1}, "next_configuration_eV": 0.24, "starts_tried": 18}, {"distance_Å": 1.3, "screening": 0.00222, "electrons": "22 σ, 20 π, 5 δ", "spin": 1, "S²": 0.83, "highest_filled_level_eV": -4.61, "dipole_D": 3.95, "spin_in_other_methods": {"Hartree–Fock": 3}, "next_configuration_eV": 0.09, "starts_tried": 18}, {"distance_Å": 1.4, "screening": 0.000841, "electrons": "22 σ, 20 π, 5 δ", "spin": 1, "S²": 0.9, "highest_filled_level_eV": -4.6, "dipole_D": 4.21, "next_configuration_eV": 0.11, "starts_tried": 18}, {"distance_Å": 1.5, "screening": -6.45e-05, "electrons": "22 σ, 20 π, 5 δ", "spin": 1, "S²": 1.06, "highest_filled_level_eV": -4.6, "dipole_D": 4.25, "spin_in_other_methods": {"Hartree–Fock": 3}, "next_configuration_eV": 0.01, "starts_tried": 18}, {"distance_Å": 1.6, "screening": -0.000681, "electrons": "21 σ, 20 π, 6 δ", "spin": 3, "S²": 3.78, "highest_filled_level_eV": -4.03, "dipole_D": 4.26, "spin_in_other_methods": {"LDA": 1, "ωB97M-V": 1, "MP2": 1, "CCSD(T)": 1}, "next_configuration_eV": 0.09, "starts_tried": 19}]}, "convergence_with_the_basis": [{"distance_Å": 0.25, "r²SCAN_eV": {"double_zeta": 2675.8, "triple_zeta": 2669.4, "quadruple_zeta": 2668.4}, "triple_over_quadruple_in_%": 0.0}, {"distance_Å": 0.6, "r²SCAN_eV": {"double_zeta": 269.8, "triple_zeta": 268.0, "quadruple_zeta": 267.7}, "triple_over_quadruple_in_%": 0.1}, {"distance_Å": 1.0, "r²SCAN_eV": {"double_zeta": 33.64, "triple_zeta": 32.99, "quadruple_zeta": 32.86}, "triple_over_quadruple_in_%": 0.4}, {"distance_Å": 1.4, "r²SCAN_eV": {"double_zeta": 2.021, "triple_zeta": 1.817, "quadruple_zeta": 1.785}, "triple_over_quadruple_in_%": 1.8}], "against_VASP": {"about": "How close VASP's PAW files can come. These are other runs than those above: r²SCAN without spin and with Fermi smearing of 0.3 eV, for the pair and its atoms, so that both codes treat spin and occupations alike. The values are free energies. VASP had its PBE-made files, a cubic box of 11 Å and the stated cutoff. Its error is against PySCF with all electrons, and includes those of its frozen cores, its overlapping spheres, its cutoff and its box, and that of PySCF's basis. The box's reached 3.5% in tests with Cs, at 3 eV. VASP's error is given as a percentage only where the all-electron repulsion is over 3 eV. A null is a run that didn't converge or finish, as VASP's may not where its spheres overlap far.", "values": [{"distance_Å": 0.7, "all_electrons_eV": 156.4, "VASP_eV": {"B and Mo at 400 eV": 87.16, "B and Mo_pv at 400 eV": 149.2, "B_h_GW and Mo_sv_GW at 900 eV": 144.2}, "error_in_%": {"B and Mo at 400 eV": -44.3, "B and Mo_pv at 400 eV": -4.6, "B_h_GW and Mo_sv_GW at 900 eV": -7.8}}, {"distance_Å": 0.8, "all_electrons_eV": 91.64, "VASP_eV": {"B and Mo at 400 eV": 57.92, "B and Mo_pv at 400 eV": 93.3, "B_h_GW and Mo_sv_GW at 900 eV": 87.38}, "error_in_%": {"B and Mo at 400 eV": -36.8, "B and Mo_pv at 400 eV": 1.8, "B_h_GW and Mo_sv_GW at 900 eV": -4.6}}, {"distance_Å": 0.9, "all_electrons_eV": 53.08, "VASP_eV": {"B and Mo at 400 eV": 37.79, "B and Mo_pv at 400 eV": 56.62, "B_h_GW and Mo_sv_GW at 900 eV": 51.88}, "error_in_%": {"B and Mo at 400 eV": -28.8, "B and Mo_pv at 400 eV": 6.7, "B_h_GW and Mo_sv_GW at 900 eV": -2.3}}, {"distance_Å": 1.0, "all_electrons_eV": 30.25, "VASP_eV": {"B and Mo at 400 eV": 23.49, "B and Mo_pv at 400 eV": 32.94, "B_h_GW and Mo_sv_GW at 900 eV": 29.83}, "error_in_%": {"B and Mo at 400 eV": -22.3, "B and Mo_pv at 400 eV": 8.9, "B_h_GW and Mo_sv_GW at 900 eV": -1.4}}, {"distance_Å": 1.1, "all_electrons_eV": 15.98, "VASP_eV": {"B and Mo at 400 eV": 13.33, "B and Mo_pv at 400 eV": 17.82, "B_h_GW and Mo_sv_GW at 900 eV": 15.87}, "error_in_%": {"B and Mo at 400 eV": -16.6, "B and Mo_pv at 400 eV": 11.5, "B_h_GW and Mo_sv_GW at 900 eV": -0.7}}, {"distance_Å": 1.2, "all_electrons_eV": 6.981, "VASP_eV": {"B and Mo at 400 eV": 6.303, "B and Mo_pv at 400 eV": 8.227, "B_h_GW and Mo_sv_GW at 900 eV": 6.968}, "error_in_%": {"B and Mo at 400 eV": -9.7, "B and Mo_pv at 400 eV": 17.9, "B_h_GW and Mo_sv_GW at 900 eV": -0.2}}, {"distance_Å": 1.3, "all_electrons_eV": 1.448, "VASP_eV": {"B and Mo at 400 eV": 1.597, "B and Mo_pv at 400 eV": 2.228, "B_h_GW and Mo_sv_GW at 900 eV": 1.438}}, {"distance_Å": 1.4, "all_electrons_eV": -1.868, "VASP_eV": {"B and Mo at 400 eV": -1.504, "B and Mo_pv at 400 eV": -1.438, "B_h_GW and Mo_sv_GW at 900 eV": -1.883}}, {"distance_Å": 1.5, "all_electrons_eV": -3.785, "VASP_eV": {"B and Mo at 400 eV": -3.451, "B and Mo_pv at 400 eV": -3.571, "B_h_GW and Mo_sv_GW at 900 eV": -3.797}}, {"distance_Å": 1.6, "all_electrons_eV": -4.805, "VASP_eV": {"B and Mo at 400 eV": -4.556, "B and Mo_pv at 400 eV": -4.703, "B_h_GW and Mo_sv_GW at 900 eV": -4.811}}, {"distance_Å": 1.8, "all_electrons_eV": -5.32, "VASP_eV": {"B and Mo at 400 eV": -5.193, "B and Mo_pv at 400 eV": -5.285, "B_h_GW and Mo_sv_GW at 900 eV": -5.317}}]}, "run_times": ["a free atom's levels in PySCF, in r²SCAN and then Hartree–Fock, to choose its frozen core, 2 runs (1 atoms): 2 to 10 s each on 16 vCPUs (AMD EPYC).", "all-electron runs of a free atom in PySCF: a search of its configurations in r²SCAN, and then LDA, PBE0, ωB97M-V, Hartree–Fock, MP2 and CCSD(T), 2 runs (1 atoms): 6 to 226 s each on 16 vCPUs (AMD EPYC).", "all-electron runs of the pair at each distance in PySCF: a search of its configurations in r²SCAN, and then LDA, PBE0, ωB97M-V, Hartree–Fock, MP2 and CCSD(T) (2 atoms): 1,890 s on 32 vCPUs (AMD EPYC).", "a search of the pair's configurations, in all-electron Hartree–Fock in PySCF (2 atoms): 687 s on 16 vCPUs (AMD EPYC).", "all-electron runs of a free atom in PySCF, from each high-spin filling of its s and d orbitals: r²SCAN, LDA, PBE0, ωB97M-V, Hartree–Fock, MP2 and CCSD(T) (1 atoms): 265 s on 16 vCPUs (Intel Xeon).", "all-electron r²SCAN single points without spin in PySCF, of the pair and its atoms (2 atoms): 54 s on 16 vCPUs (AMD EPYC)."]}